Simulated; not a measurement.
{"formula": "AgCd2InS4", "space_group": "I-42m", "property": "point defect", "of": {"defect": "Ag vacancy"}, "method": {"name": "r²SCAN+rVV10 supercell at one k-point, searched from several starting structures in PBEsol, corrected for its size, and set against HSE06's band edges", "program": "VASP 6.6.1, with our DFT code for the band edges and the permittivity, and pydefect 0.10.1 for the correction", "known_error": "This sort of defect wasn't checked systematically, but donors' levels deeper than 0.1 eV were 0.4 eV from measured ones on average, and anion vacancies' 0.6 eV; formation energies were 0.5 eV off for Schottky and Frenkel pairs, nearly all in halides, and a like calculation of neutral oxygen vacancies was 0.8 eV off."}, "notes": ["Charges from +1 to −1 were calculated, in a supercell of 48 atoms whose images lie 10.9 Å apart. There, at one mean-value k-point, away from Γ, VASP relaxed eight defect structures with PBEsol, and then, with r²SCAN+rVV10, the best at each charge that the defect held. A relaxation stops, often at its first step in the second functional, once it is predicted to gain under 4 meV more in the first or 8 meV in the second, and that gain is counted. One that runs out of steps may have up to 50 meV left. The size correction (after Kumagai and Oba) uses a static permittivity of 9.1 to 9.3 by axis.", "Only the nearest neighbours are listed, so longer bonds may be left out.", "The remaining notes are on the crystal's structure and ground state.", "r²SCAN+rVV10 puts Cu's and Ag's filled d levels too high, so such a compound's gap is typically 0.6 to 1.1 eV too narrow, and can close."], "structure": {"cell": {"a": 5.864, "c": 11.463}, "sites": [["Ag", "2a", 0, 0, 0], ["Cd", "4d", 0, 0.5, 0.25], ["In", "2b", 0, 0, 0.5], ["S", "8i", 0.2444, 0.2444, 0.377]], "relaxed_in": "r²SCAN+rVV10", "starting_structure": "a calculated one from the Alexandria database"}, "values": {"host_band_gap_eV": 1.76, "stable_charges": [0, -1], "transition_levels": [{"charges": "0/-1", "above_valence_band_eV": 0.1, "below_conduction_band_eV": 1.66, "kind": "shallow acceptor"}], "formation_energy_with_fermi_level_at_valence_band_top_eV": {"+1": 1.65, "0": 1.63, "-1": 1.73}, "formation_energy_with_fermi_level_in_mid_gap_eV": 0.85, "growth_for_these_energies": {"favours_the_defect": "most", "chemical_potentials_from_elements_at_0_K_eV": {"Ag": -0.12}, "in_equilibrium_with": ["solid CdS from the Materials Project", "solid CdIn₂S₄ from the Materials Project", "solid AgS₂ (structure by analogy)"]}, "opposite_growth": {"chemical_potentials_from_elements_at_0_K_eV": {"Ag": 0.0}, "in_equilibrium_with": ["elemental Ag"], "adds_to_formation_energy_eV": 0.12}}, "ground_state": {"method": "r²SCAN+rVV10", "program": "our DFT code", "energy_above_hull_meV_per_atom": 5, "magnetic_order": "none"}, "notes_on_the_results": {"notes": ["Aligned by the mean electrostatic potential, HSE06's valence-band top lies 0.43 eV below r²SCAN+rVV10's, and its conduction-band bottom 0.25 eV above r²SCAN+rVV10's, whose gap is 1.07 eV with the supercell's settings. Unless it is said below, a deep level stays put while those edges move, so its depth changes by that edge's shift.", "The level (0/−1) is shallow: no deeper state of its hole was found by a search that began in PBEsol, and a hydrogen-like model with a calculated band mass of 0.61 free-electron masses binds it by roughly 0.099 eV. No positive state was found to be stable in the gap (though +1 misses by only 0.02 eV).", "At a charge of −1, its 4 nearest S (at first 2.55 Å away) move about 0.15 Å inwards.", "At a charge of +1 it or the atoms near it can rearrange, but the best such structure that was found misses being stable by 0.02 eV where it comes nearest: one S atom nearby moves 1.0 Å, and then has 1 S at 2.10 Å, while one other S atom moves 1.0 Å towards the site.", "These energies put the crystal 5 meV per atom above its competing phases of other formulas, which is within the functional's error, so it is taken as level with them, which narrows the chemical potentials' range or fixes them.", "With the Fermi level less than 0.03 eV below the conduction-band bottom its energy is below zero, so it would form until it had pushed the Fermi level back."]}, "run_times": {"this_property": ["Our DFT code, r²SCAN single point, 2 runs (8 atoms): 9 s (75 k-points) and 10 s (200 k-points) on 4 vCPUs (AMD EPYC).", "Our DFT code, r²SCAN single point with band energies, 3 runs (8 atoms): from 7 s (75 k-points, bands at 3 k-points) to 15 s (75 k-points, bands at 49 k-points) on 4 vCPUs (AMD EPYC), summing to 32 s.", "Our DFT code, HSE06 single point (8 atoms, 75 k-points): 25 s on 16 vCPUs (AMD EPYC).", "Our DFT code, r²SCAN DFPT Γ-point phonons, permittivity and Born charges with their ground state (8 atoms, 147 k-points, 8×8×8 k-mesh for the density and further k-points of its own for the field's response): 71 s on 16 vCPUs (AMD EPYC).", "pydefect, finite-size charge corrections, 7 runs: 2 to 3 s each on 4 vCPUs, summing to 18 s.", "Its runs, timed or not, include those on the perfect crystal, and any on an element, but not those behind its hull of competing phases."]}}